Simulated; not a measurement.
{"fragment": "CH2C", "formula": "C2H2", "face": "Mo(110)", "about": "Part of a network of reactions for the thermal atomic layer deposition of Mo on itself. The slab was cut from the crystal at rev-vdW-DF2's lattice (a = 3.149 Å), and is 6.7 Å thick, with its lowest 50% of atoms held. In rev-vdW-DF2's tests of this slab with Cl, CO and an adatom, a finer k-mesh than the energies' moved an energy of adsorption by up to 0.03 eV (1.5%), a wider cell (where the site was the same) by 0.02 eV (0.8%), and more held layers by 0.02 eV (0.9%), where the percentages are of those energies' mean size. ", "method": "Plane-wave PAW DFT. rev-vdW-DF2 made the structures and vibrations, from starts that learned potentials proposed, and r²SCAN+rVV10, optB88-vdW and RPBE are single points on those structures. optB88-vdW is close kin to rev-vdW-DF2, so their agreement shows little, and RPBE has no dispersion, so it binds large fragments too weakly. A star marks what is adsorbed. Each fragment is alone in its cell on a clean face, where a film that grows is crowded and rough. Energies are electronic, with no zero-point energy unless they say so. The slab is Mo64, with its lowest 32 atoms held, in a cell of 1.12 nm² by 22.5 Å, with a dipole correction. Its k-mesh is 2×2 shifted for structures and 3×3 for energies, which are extrapolated from a Gaussian smearing of 0.2 eV. Each energy had a search for lower electronic states. rev-vdW-DF2's also tested for a magnet, and the other methods have spin only where it found one. Free molecules and solids were relaxed in rev-vdW-DF2 too, in cells and meshes of their own, and each method has one cutoff for them and the slab. Atoms count as bonded within 1.22 times the sum of their covalent radii plus 0.1 Å, and hollows of different stacking aren't told apart. Wavenumbers are with the slab held still, so by the reduced mass the stretch of a bond to one of its atoms is too low, by up to about half where that atom is much the lighter.", "search": "The learned potential PET-MAD relaxed 40 starts, which were made by docking it at random sites. It then tried 16 changes to the lowest. Another learned potential relaxed 96 more starts. DFT relaxed 5 of the proposed structures.", "known_errors": ["Against 9 binding energies of H, O and small molecules on Ru, Rh and Ir, derived from measurements, the mean absolute error was 0.33 eV (29% of the mean size) in rev-vdW-DF2, 0.49 (43%) in r²SCAN+rVV10, 0.33 (29%) in optB88-vdW and 0.29 (25%) in RPBE. In rev-vdW-DF2, all of them were too strong. RPBE's error is mostly that of NH₃ and two alkanes, which it binds too weakly or not at all. In rev-vdW-DF2, 7 differences between them of over 0.2 eV (0.61 on average) were 25% off, and 100% had the right sign. So rev-vdW-DF2 missed our pass mark (0.2 eV and 25%, with differences under 50% off and 85% right in sign). Trends between faces are barely tested. No measured case had a halogen, a precursor or a large ligand, or was on Mo or a compound.", "A random 75 early fragments were searched again, about three times as hard and from another seed. In rev-vdW-DF2 that found a state over 0.1 eV lower (3% of a mean formation energy) in 6 of them, by at most 0.8 eV. The larger ones among them had had about 50 to 65 starts on PET-MAD, where later ones have 112."], "formation_energy_eV": {"reaction": "2 CH4(g) → CH2C* + 3 H2(g)", "rev-vdW-DF2": 1.28, "r²SCAN+rVV10": 1.41, "optB88-vdW": 1.34, "RPBE": 2.01, "range": "0.73 eV, 48% of their mean size (0.13 eV without RPBE)", "signs": "agree"}, "in_rev-vdW-DF2": {"bonded": "C to 3 Mo; C to 2 Mo", "bonds_to_the_slab_Å": {"C1–Mo(s)": [2.09, 2.14, 2.17], "C2–Mo(s)": [2.29, 2.54]}, "own_bonds_Å": {"C1–C2": 1.43, "C2–H3": 1.1, "C2–H4": 1.13}, "bader_charge_e": -1.09, "bader_charges_e": {"C1": -0.82, "C2": -0.3, "H3": 0.06, "H4": -0.02}, "work_function_eV": {"clean": 4.84, "with_it": 4.71}, "d_band_centre_of_the_bonded_atoms_when_clean_eV": -0.21, "largest_move_of_a_slab_atom_Å": 0.12, "wavenumbers_cm-1": "183 203 308 411 488 541 843 944 1158 1389 2628 2984", "poses_and_their_eV_above_it_on_the_structures_mesh": [["C to 3 Mo; C to 2 Mo", 0.0], ["C to 4 Mo; C to 1 Mo", 0.07], ["C to 3 Mo; C to 1 Mo", 0.19]], "structure_Å": "C1 0.00 0.00 1.30; C2 1.26 -0.08 1.97; H3 1.58 0.62 2.75; H4 1.69 -1.10 2.20; Mo(s) -1.41 1.09 0.12; Mo(s) -0.55 -1.54 0.00; Mo(s) 1.34 1.12 0.02; Mo(s) 2.29 -1.47 0.10"}, "doubts": ["Some of these results are doubtful; see the notes after them."], "notes_on_the_results": {"doubts": ["In DFT 1 of its 5 starts didn't stay whole, and the lowest of those became CHC* + H*, so this minimum may be a high and short-lived one, whose energy is no guide to how strongly the face binds it."]}, "run_times": ["a search for a fragment's poses with the learned potential PET-MAD (68 atoms): 63 s on 16 vCPUs (AMD EPYC).", "relaxations with a learned potential, and not DFT (68 atoms): 14 s on one shared H100.", "rev-vdW-DF2 relaxation of a slab, 6 runs (64 to 68 atoms): 29 to 161 s each on 16 vCPUs (AMD EPYC).", "rev-vdW-DF2 single point on a slab, with a search for lower electronic states, 4 runs (64 to 68 atoms): 19 to 243 s each on 16 vCPUs (AMD EPYC).", "r²SCAN+rVV10 single point on a slab, with a search for lower electronic states, 2 runs (64 to 68 atoms): 123 to 163 s each on 16 vCPUs (AMD EPYC).", "optB88-vdW single point on a slab, with a search for lower electronic states, 2 runs (64 to 68 atoms): 37 to 42 s each on 16 vCPUs (AMD EPYC).", "RPBE single point on a slab, with a search for lower electronic states, 2 runs (64 to 68 atoms): 32 s each on 16 vCPUs (AMD EPYC).", "rev-vdW-DF2 force constants of an adsorbate by finite differences in the DFT code (68 atoms): 387 s on 16 vCPUs (AMD EPYC)."]}